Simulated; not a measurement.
{"material": "amorphous Fe₇₀P₁₇C₇B₆", "nominal_atomic_percent": {"B": 6.0, "C": 7.0, "Fe": 70.0, "P": 17.0}, "how_its_cells_were_made": "The learned potential PET-OMat-S 1.0 cooled 4 melts of about 100 atoms (starting temperature 2200 to 2500 K) at 59 to 69 K/ps, with its pressure corrected to DFT's, to 45% of their starting temperature, and then to 300 K in a few ps. VASP, in r²SCAN at one k-point, with collinear spin from a ferromagnetic start, then relaxed each glass's atoms and volume at 0 K. So fast a quench leaves more disorder than a real glass has, and the composition may really crystallise or unmix.", "cell": "Number 3 of 4. One cell's values scatter about the glass's.", "atoms_in_the_cell": {"B": 6, "C": 7, "Fe": 68, "P": 16}, "structure": {"method": "A learned potential's quench, relaxed in r²SCAN by VASP.", "cubic_cell_side_angstrom": 10.225, "positions_angstrom": {"B": [[4.59, 6.58, 8.13], [2.7, 5.43, 5.91], [9.15, 1.67, 8.95], [8.88, 1.45, 4.76], [7.68, 1.04, 6.19], [9.63, 4.23, 6.16]], "C": [[9.91, 6.22, 3.45], [3.74, 1.44, 0.99], [1.78, 9.45, 8.99], [3.01, 5.11, 2.15], [0.03, 4.07, 0.33], [6.81, 7.68, 1.93], [5.44, 4.57, 0.02]], "Fe": [[5.75, 8.13, 7.58], [0.2, 2.95, 4.73], [3.17, 2.09, 7.52], [8.82, 10.07, 7.78], [2.38, 6.17, 7.75], [6.16, 9.69, 5.82], [0.56, 0.25, 4.62], [2.09, 3.72, 3.03], [3.67, 7.0, 1.68], [3.92, 8.46, 4.18], [7.2, 1.73, 8.18], [5.44, 1.09, 10.22], [0.9, 5.29, 4.78], [10.03, 4.45, 2.29], [1.85, 4.6, 0.66], [8.82, 0.26, 2.77], [6.13, 6.03, 1.13], [1.89, 2.05, 1.08], [0.44, 5.19, 9.02], [5.04, 1.69, 2.38], [9.83, 1.81, 6.86], [6.4, 9.51, 1.45], [8.32, 6.54, 2.35], [3.2, 8.3, 8.39], [1.36, 6.38, 2.45], [3.94, 0.81, 5.17], [1.03, 0.07, 2.07], [3.19, 3.53, 5.19], [4.97, 8.06, 10.01], [1.72, 10.2, 7.18], [10.01, 6.91, 0.54], [8.87, 3.78, 8.21], [8.44, 4.95, 0.35], [10.01, 8.26, 2.94], [6.56, 3.5, 1.06], [7.15, 8.57, 3.68], [3.01, 0.6, 9.59], [6.44, 5.65, 8.89], [9.26, 2.45, 0.66], [8.62, 9.69, 5.26], [8.15, 0.31, 10.2], [4.38, 6.86, 6.05], [1.97, 7.55, 5.73], [0.4, 0.36, 9.65], [7.61, 7.75, 10.21], [5.63, 2.1, 6.34], [6.82, 1.16, 4.19], [5.8, 4.85, 5.19], [1.38, 3.95, 6.94], [4.22, 4.61, 7.15], [5.53, 6.78, 3.4], [8.34, 2.78, 3.09], [8.09, 7.86, 7.24], [3.98, 3.43, 0.88], [8.68, 4.93, 4.36], [3.22, 5.96, 4.02], [0.41, 8.07, 8.53], [7.84, 5.52, 6.56], [4.76, 0.3, 7.92], [0.81, 2.68, 9.15], [3.61, 9.84, 1.77], [1.79, 8.6, 0.56], [7.93, 3.06, 5.7], [10.16, 6.18, 6.81], [5.06, 3.11, 8.9], [9.0, 7.26, 4.89], [4.72, 4.43, 2.91], [4.01, 5.66, 9.7]], "P": [[0.34, 2.05, 2.75], [1.99, 6.62, 9.95], [5.06, 2.74, 4.3], [8.73, 6.32, 8.71], [2.12, 8.45, 3.0], [7.24, 1.48, 1.57], [5.27, 9.9, 3.41], [1.86, 1.81, 5.69], [9.56, 9.11, 0.84], [6.99, 4.71, 2.89], [6.55, 3.89, 7.37], [0.03, 8.66, 6.36], [2.77, 3.9, 8.92], [6.63, 9.62, 8.99], [3.78, 9.1, 6.37], [6.64, 7.21, 5.5]]}}, "density": {"method": "The volume that VASP's r²SCAN gave after the learned potential's quench.", "known_error": "Against 31 measured amorphous metals it was 3% high on average, and its root-mean-square error in a change was 9%.", "g_per_cm3": 6.9}}